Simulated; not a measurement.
{"formula": "CoNi", "space_group": "Cm", "property": "magnetic ground state among collinear orders", "method": {"name": "r²SCAN", "program": "dft", "known_error": "On metals of V to Ni other than oxides and halides in our tests, it told rightly whether a magnet has a net moment or is an antiferromagnet in 82 of 96, made strong magnets' net moments 14% too large on average, and gave moments to 13 of 22 that have no magnetic order. Its competing phases and elements may have used any of our builds. Put on one zero, their energies agreed within 0.13 meV per atom in nine of ten, but about one magnetic run in fifty ended in another state."}, "notes": ["The moments are spins alone, and a site's is that within a sphere whose radius is about 0.4 of its atom's shortest bond.", "A label such as Co1 counts that element's sites, in the structure's order.", "Moments that are too large can reverse the polarisation's sign, as they do in iron.", "r²SCAN puts the magnetic metals Cr, Fe and Co too low in energy beside many of their compounds, so one that has been made can seem unstable, most of all where that element is among its competing phases.", "In our tests r²SCAN made most magnetic metals' net moments too large, a few by over half. A weak moment can be several times too large, and even a large one may not be real."], "caution": "Some of these results are doubtful; see the notes after them.", "values": {"magnetic_order": "ferromagnetic", "kind_of_order_is_decided_in_this_method": true, "net_moment_μB_per_formula_unit": 2.59, "magnetisation_T": 1.42, "site_moments_μB": {"Co1": 1.99, "Co2": 2.0, "Co3": 1.99, "Ni1": 0.79, "Ni2": 0.81, "Ni3": 0.81}, "spin_polarisation_at_fermi_level_percent": -68, "list_of_orders": [{"order": "parallel spins", "energy_meV_per_magnetic_atom": 0}, {"order": "spins opposed in all of the Co1–Co2 pairs at 2.44 Å, none of the Co3–Ni1 pairs at 2.45 Å, none of the Co2–Ni1 pairs at 2.46 Å and none of the Co3–Ni2 pairs at 2.46 Å (0.3 to 0.8 μB on Ni)", "energy_meV_per_magnetic_atom": 92}, {"order": "spins opposed in none of the Co1–Co2 pairs at 2.44 Å, none of the Co3–Ni1 pairs at 2.45 Å, 1/3 of the Co2–Ni1 pairs at 2.46 Å and 2/3 of the Co3–Ni2 pairs at 2.46 Å (0.2 to 0.5 μB on Ni)", "energy_meV_per_magnetic_atom": 94}]}, "measured": ["Measured on CoNi (alloy, Fm-3m): saturation moment per atom 1.235 μB (magnetic induction).", "Measured on Co0.5Ni0.5 (alloy, fcc, Fm-3m): saturation moment per atom 1.173 μB (298 K).", "Measured on NiCo (Fm-3m): saturation moment per atom 1.2 μB (extrapolated to 0 K and infinite field, magnetic induction).", "Measured on Co0.5Ni0.5 (alloy, Fm-3m): saturation moment per atom 1.14 μB."], "structure": {"cell": {"a": 9.128, "b": 2.45, "c": 5.879, "beta": 104.65}, "sites": [["Co", "2a", 0, 0, 0], ["Co", "2a", 0.0575, 0, 0.6164], ["Co", "2a", 0.3896, 0, 0.2806], ["Ni", "2a", 0.3342, 0, 0.6675], ["Ni", "2a", 0.666, 0, 0.3328], ["Ni", "2a", 0.7237, 0, 0.9486]], "relaxed_in": "r²SCAN", "starting_structure": "a calculated one from the Alexandria database"}, "ground_state": {"method": "r²SCAN", "program": "dft", "energy_above_hull_meV_per_atom": 28}, "notes_on_the_results": {"notes": ["By their coarse meshes of k-points, the list's energies can be several meV off.", "The polarisation is averaged over about 0.1 eV, and is negative since it favours the minority spin.", "The crystal lies 28 meV per atom above another structure of this formula, one from our own calculations in space group Pmma.", "This is the lowest state found from 47 collinear starts. The list's distances and energies, per Co or Ni atom, are from rougher runs with fewer k-points, on the structure relaxed from parallel spins. With the two compared states relaxed and with the full k-points, the best other state lies 84 meV per Co or Ni atom higher. The list leaves out further states, from +97 up."]}}